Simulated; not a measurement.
{"formula": "Hf2Ti3Bi2", "space_group": "C2/m", "property": "relaxed structure and formation energy", "method": {"name": "r²SCAN", "program": "dft", "known_error": "On compounds other than oxides and halides in our tests, it missed measured formation enthalpies by 0.06 eV per atom and volumes by 1.6% on average. Its competing phases and elements may have used any of our builds. Put on one zero, their energies agreed within 0.13 meV per atom in nine of ten, but about one magnetic run in fifty ended in another state."}, "notes": ["A learned potential took the relaxation's first steps, and DFT finished it. No distortion of lower symmetry was looked for, except any that an order of spins or orbitals brings, so the crystal may be unstable against one.", "The values with spin–orbit coupling rest on a further run, with no atom moved and the spins started along c. All the others leave it out. In our tests on four compounds of Pb, formation energies lay 0.12 eV per atom below measured enthalpies on average without the coupling, and 0.03 below with it.", "The hull is built from a list of measured and predicted phases of these elements, in the same method. Most of those were relaxed by a learned potential and then loosely by DFT, which in a few left the potential's cell as it was.", "In our tests the cohesive energies of 22 transition metals missed by 0.4 eV per atom on average, and a compound carries its elements' errors in proportion.", "Without spin–orbit coupling, which lowers free atoms of Tl, Pb, Bi and Po, the cohesive energy is too high.", "The states at the Fermi level are averaged over about 0.1 eV.", "A label such as Ti1 counts that element's sites, in the structure's order.", "The formation energy is relative to hcp Hf, ω-Ti (lower in r²SCAN than its usual form) and rhombohedral Bi.", "Our list of phases has no other structure of this formula, so none was compared.", "r²SCAN can give a metal moments that are too large, or that the real one lacks, and can choose the wrong order."], "caution": "Some of these results are doubtful; see the notes after them.", "structure": {"cell": {"a": 10.773, "b": 3.892, "c": 7.467, "beta": 107.07}, "sites": [["Hf", "4i", 0.4158, 0, 0.2748], ["Ti", "2a", 0, 0, 0], ["Ti", "4i", 0.126, 0, 0.439], ["Bi", "4i", 0.313, 0, 0.8162]], "relaxed_in": "r²SCAN", "before_relaxation": {"source": "a calculated one from the Alexandria database", "space_group": "C2/m", "cell": {"a": 10.81, "b": 3.984, "c": 7.281, "beta": 106.98}, "sites": [["Hf", "4i", 0.4159, 0, 0.2846], ["Ti", "2a", 0, 0, 0], ["Ti", "4i", 0.122, 0, 0.433], ["Bi", "4i", 0.315, 0, 0.8185]]}}, "values": {"formation_energy_eV_per_atom": -0.185, "energy_above_hull_meV_per_atom": 20, "cohesive_energy_eV_per_atom": 4.66, "band_gap_eV": 0.0, "states_at_fermi_level_per_eV_per_atom": 0.5, "unenhanced_sommerfeld_coefficient_mJ_per_K2_per_mol_of_atoms": 1.18, "density_g_per_cm3": 10.19, "volume_Å3_per_atom": 21.37, "magnetic_order": "antiferromagnetic", "kind_of_order_is_decided_in_this_method": true, "net_moment_μB_per_formula_unit": 0.0, "formation_energy_with_spin_orbit_eV_per_atom": -0.158, "band_gap_with_spin_orbit_eV": 0.0, "states_at_fermi_level_with_spin_orbit_per_eV_per_atom": 0.5, "dimensions_of_bonding": 3, "is_polar": false, "nearest_neighbours_Å": {"Ti–Bi": 2.85, "Hf–Ti": 2.96}, "neighbours": {"Hf": "6 Ti (2 at 2.96, 2 at 3.02 and 2 at 3.15 Å), 4 Bi (2 at 3.06, 1 at 3.19 and 1 at 3.27 Å) and 1 Hf at 3.32 Å", "Ti1": "4 Bi at 2.85 Å, 4 Hf at 3.15 Å and 2 Ti at 3.16 Å", "Ti2": "3 Bi (2 at 2.93 and 1 at 2.94 Å), 4 Hf (2 at 2.96 and 2 at 3.02 Å) and 4 Ti (1 at 3.11, 1 at 3.16 and 2 at 3.21 Å)", "Bi": "5 Ti (2 at 2.85, 2 at 2.93 and 1 at 2.94 Å) and 4 Hf (2 at 3.06, 1 at 3.19 and 1 at 3.27 Å)"}, "shortest_distances_of_other_pairs_Å": {"Bi–Bi": 3.89}, "lowest_mixture_of_other_formulas": [{"formula": "Ti2Bi", "space_group": "I4/mmm", "share_of_atoms": 0.643, "formation_energy_eV_per_atom": -0.248, "structure_is_from": "the Materials Project"}, {"formula": "Hf2Bi", "space_group": "C2/m", "share_of_atoms": 0.214, "formation_energy_eV_per_atom": -0.212, "structure_is_from": "the Materials Project"}, {"formula": "Hf", "share_of_atoms": 0.143}], "energy_above_that_mixture_meV_per_atom": 20}, "notes_on_the_results": {"notes": ["In its magnetic order, a distortion shifts atoms by up to 0.02 Å, which is averaged out in the structure that is given."]}, "run_times": {"relaxation_and_ground_state": ["The learned potential PET-MAD, first guess at the structure, which DFT may not use (7 atoms): 15 s on 4 vCPUs (AMD EPYC).", "r²SCAN single point, 3 runs (7 atoms): from 12 s (72 k-points, spin-polarised) to 16 s (300 k-points, light settings) on 4 vCPUs (AMD EPYC), summing to 41 s.", "r²SCAN single point, 13 runs (spin-polarised): from 10 s (7 atoms, 300 k-points, light settings) to 52 s (14 atoms, 336 k-points) on 16 vCPUs (AMD EPYC), summing to 5.9 min.", "r²SCAN relaxation, 3 runs (spin-polarised): from 22 s (7 atoms, 288 k-points, 6 steps) to 54 s (14 atoms, 160 k-points, 6 steps) on 16 vCPUs (AMD EPYC), summing to 2.0 min.", "r²SCAN single point with band energies (14 atoms, 336 k-points, bands at 466 k-points, spin-polarised): 2.1 min on 16 vCPUs (AMD EPYC).", "r²SCAN single point with density of states (14 atoms, 80 k-points, 640-point k-mesh for the density of states, spin-polarised): 35 s on 16 vCPUs (AMD EPYC).", "r²SCAN+SOC single point with density of states (14 atoms, 80 k-points, 640-point k-mesh for the density of states): 4.0 min on 16 vCPUs (AMD EPYC).", "Together these used 4.0 vCPU-hours."]}}